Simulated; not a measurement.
{"formula": "CsErMnCl6", "space_group": "P312", "property": "Bader charges", "method": {"name": "r²SCAN+U+rVV10 (U = 1.7 eV on Mn), with Bader's analysis of the density", "program": "our DFT code", "known_error": "In our tests on ten compounds of lanthanides with 4f in the core, our DFT code's charge on the lanthanide was 0.03 to 0.08 e higher than VASP's, and no other element's differed by more."}, "notes": ["A Bader charge is not an oxidation state: in a salt it's usually smaller, and in an alloy it also counts how the atoms share the space.", "Our own script averages the atoms' charges, and gives any maximum of the density on a bond between two like atoms of a non-metal or metalloid to those atoms.", "The remaining notes are on the crystal's structure and ground state.", "Er is calculated as trivalent, with its 4f electrons held in the core, so their moment and levels are left out. Its PAW file is pslibrary's, regenerated with an added f projector that was set by agreement with VASP.", "In our tests on five chlorides and bromides, the gap in r²SCAN with a U was up to 1.5 eV too narrow.", "r²SCAN+U+rVV10 can choose the wrong magnetic order, or give one to a crystal that really has none."], "caution": "The crystal's structure or ground state is in some doubt; see the notes after the results.", "values": {"mean_charges_e": {"Cs": 0.9, "Er": 2.13, "Mn": 1.46, "Cl": -0.75}, "mean_basin_volumes_Å3": {"Cs": 39.0, "Er": 14.2, "Mn": 11.3, "Cl": 33.4}}, "structure": {"cell": {"a": 6.681, "c": 7.68}, "sites": [["Cs", "1a", 0, 0, 0], ["Er", "1d", "1/3", "2/3", 0.5], ["Mn", "1f", "2/3", "1/3", 0.5], ["Cl", "6l", 0.3763, 0.0071, 0.3069]], "relaxed_in": "r²SCAN+U+rVV10 (U = 1.7 eV on Mn)", "starting_structure": "a calculated one from the Alexandria database"}, "ground_state": {"method": "r²SCAN+U+rVV10", "program": "our DFT code", "energy_above_hull_meV_per_atom": 37, "magnetic_order_without_4f_moments": "ferromagnetic", "kind_of_order_is_decided_in_this_method": false}, "notes_on_the_results": {"notes": ["The basins leave out 11% of the cell, where the density is under 0.001 electrons per bohr³.", "The remaining notes are on the crystal's structure and ground state.", "The magnetic order is undecided, since the lowest states are too close to rank with confidence.", "The gap depends on the order: in r²SCAN+U+rVV10 and on the same k-points, another state, with opposed spins and no net moment, has a gap that is 0.08 eV wider."]}, "run_times": {"this_property": ["Our DFT code, r²SCAN+U+rVV10 single point with Bader charges (9 atoms, 192 k-points, spin-polarised): 19 s on 16 vCPUs (AMD EPYC)."]}}